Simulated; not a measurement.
{"formula": "RhSnTe", "space_group": "P2_1/c", "property": "effective masses", "method": {"name": "r²SCAN without spin–orbit coupling or phonons, as the bare bands' conductivity masses, averaged over each edge's carriers at 300 K", "program": "The DFT code and BoltzTraP2 26.3.1", "known_error": "We have no test on the edges of a gap that may lie between d levels, whose masses depend strongly on the functional."}, "notes": ["A carrier's mass is the harmonic mean over directions.", "The distance to the next band is the least at one k-point, among the states within 0.1 eV of the edge.", "Spin–orbit coupling on its heavy atoms can change the masses markedly.", "Coordinates of k are in the reciprocal axes of the conventional cell."], "caution": "Some of these results are doubtful; see the notes after them.", "values": {"electron_mass_mₑ": 0.37, "electron_masses_by_direction_mₑ": {"at 4° from [10−1]": 0.29, "along b": 0.35, "at 5° from [101]": 0.55}, "electron_density_of_states_mass_mₑ": 0.69, "effective_density_of_conduction_states_at_300_K_per_cm3": 1.4e+19, "conduction_bottom_at": "zone-boundary point k = (0.5, 0.5, −0.5)", "distance_to_the_next_conduction_band_eV": 0.0, "hole_mass_mₑ": 0.3, "hole_masses_by_direction_mₑ": {"at 12° from the normal to the bc plane": 0.17, "across that direction": 0.48}, "hole_density_of_states_mass_mₑ": 0.44, "effective_density_of_valence_states_at_300_K_per_cm3": 7.4e+18, "valence_top_at": "zone-boundary point k = (0.5, 0, 0)", "distance_to_the_next_valence_band_eV": 0.33}, "structure": {"cell": {"a": 6.723, "b": 6.642, "c": 6.815, "beta": 116.92}, "sites": [["Rh", "4e", 0.234, 0.0024, 0.2162], ["Sn", "4e", 0.1506, 0.6517, 0.3344], ["Te", "4e", 0.3441, 0.1283, 0.6316]], "relaxed_in": "r²SCAN", "starting_structure": "a calculated one from the Open Quantum Materials Database"}, "ground_state": {"method": "r²SCAN", "program": "dft", "energy_above_hull_meV_per_atom": 0, "magnetic_order": "none"}, "notes_on_the_results": {"notes": ["Two bands meet at the conduction bottom, to within 5 meV.", "The gap of these bands, 0.24 eV, is well under HSE06's with spin–orbit coupling, 0.49, but HSE06 can overstate the gaps of such compounds, so either may be the nearer.", "The remaining notes are on the crystal's structure and ground state.", "Learned potentials relaxed some other structures of this formula and put them higher, and DFT didn't calculate them, so one may still be lower.", "In r²SCAN, a gap as narrow as this crystal's is often half the real one, or less."]}, "run_times": {"this_property": ["r²SCAN single point with band energies, 6 runs (12 atoms, 96 k-points): from 14 s (bands at 65 k-points) to 25 s (bands at 320 k-points) on 16 vCPUs (AMD EPYC), summing to 2.0 min.", "BoltzTraP2, band interpolation and Boltzmann transport (12 atoms, 4 bands, 673 irreducible k-points): 23 s on 4 vCPUs (Intel Xeon).", "Together these used 34 vCPU-minutes."]}}